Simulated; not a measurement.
{"material": "C2/c Cu₆Sn₅(100) on R32 Ni₃S₂(01-12)", "family": "joints between two conductors", "design": {"substrate": "Ni3S2", "film": "Cu6Sn5", "fit": 1}, "method": "One abrupt interface between two stoichiometric slabs in vacuum, at 0 K, with the film strained to the substrate. Indices are on the axes of each space group's standard setting. Each crystal was relaxed beforehand in r²SCAN+rVV10 in VASP. The learned potential PET-MAD ranked its faces and endings, and with D3 chose the arrangement, and but for magnetic metals and some other magnets set the film's thinning and inner displacements and each slab's far face, which DFT holds as they are. r²SCAN+rVV10 in our DFT code (PAW, 480 eV, dipole correction) relaxed up to 6 Å on each side of the interface, and the same atoms of each slab alone, for up to three pairs of endings. The values are those of the pair with the highest work of separation less the cost of its two cuts, which is the potential's less what the bare slabs gain in DFT.", "check_against_measurements": {"summary": "The works were compared with published values for 30 pairs. The 6 pairs of solid elements, whose values rest on estimated surface energies, were 0.27 J/m² off (root mean square), but the 24 of a metal on a carbide, nitride or boride, mostly measured as liquid drops and then raised by 28% (the median by which the solid metals' calculated surface energies exceed their liquids' measured surface tensions), were 1.3 J/m² too high on average, and their differences hardly beat predicting none (1.15 against 1.26 J/m²). The work functions of 41 faces, nearly all of elements, were 0.31 eV off, and 0.11 eV too low on average. Works between other compounds, and the distance, are unchecked. About a fifth of the library was added after this comparison: most of its magnets, ordered alloys and semimetals, every crystal of over 24 atoms, and those with Pr, Nd or a noble gas.", "properties": {"work of separation": {"bar": "missed, with an error in a change of 1.18 J/m², against a bar of 0.45 and 1.44 for predicting no change", "least_change_taken_as_resolved": "1.45 J/m²"}, "contact potential": {"bar": "missed, with an error in a change of 0.41 eV, against a bar of 0.30 and 0.82 for predicting no change", "least_change_taken_as_resolved": "0.45 eV"}}}, "warnings": ["Nothing tests how far the two crystals would react in time, or whether this interface could be grown. Other faces, endings or oxygen contents can give very different values."], "caution": "Some of these results are doubtful; see the notes after them.", "substrate": {"formula": "Ni3S2", "space_group": "R32", "lattice_lengths_A": [5.659, 5.659, 7.032], "face": "(01-12)", "cells_in_the_ending": 1, "outer_planes_before_relaxing": "Ni, Ni at 0.7 Å, S₂ at 1.4 Å, Ni at 2.1 Å", "on_the_relaxed_bare_face": "each element's outermost atom lies at a depth of 0.0 Å for S and 0.7 Å for Ni", "bare_work_function_eV": 5.03}, "film": {"formula": "Cu6Sn5", "space_group": "C2/c", "lattice_lengths_A": [10.944, 7.237, 9.824], "face": "(100)", "cells_in_the_ending": 1, "outer_planes_before_relaxing": "Cu₂Sn₂, Cu₂Sn₂ at 1.1 Å, Cu₂Sn₂ at 2.2 Å", "on_the_relaxed_bare_face": "each element's outermost atom lies at a depth of 0.0 Å for Sn and 0.4 Å for Cu", "note": "The lattice lengths are the unstrained crystal's, and the bare levels the strained film's.", "bare_work_function_eV": 4.46}, "fit": "1 cell of Cu₆Sn₅(100) on 3 of Ni₃S₂(01-12), with [010] along [2-201], in 68.3 Å² and 141 atoms; the film is strained by +0.1% and −4.1% in the plane and +2.0% along its normal", "values": {"work_of_separation_J_per_m2": 1.79, "shortest_distance_across_A": 2.31, "contact_potential_eV": -0.57}, "standard_errors": {"work_of_separation_J_per_m2": 0.02, "contact_potential_eV": 0.05, "shortest_distance_across_A": 0.02}, "definitions": {"work_of_separation_J_per_m2": "The energy to part the interface into two relaxed slabs, with the film still strained.", "shortest_distance_across_A": "The shortest distance between an atom of the substrate and one of the film.", "contact_potential_eV": "The film's work function less the substrate's, on the bare faces that join.", "standard_errors": "Rough allowances for tied endings, a field in a slab, charge in r²SCAN's bands or a semimetal's gap on the k-mesh. They aren't statistical, and leave out the method's own error."}, "search": ["the learned potential PET-MAD, with D3's dispersion, relaxed 126 placings of 9 pairs of endings, and has a work of separation of 1.91 J/m² for this one", "Ni₃S₂ ends, before relaxing and in one cell of its face, in Ni, Ni at 0.7 Å, S₂ at 1.4 Å, Ni at 2.1 Å", "Cu₆Sn₅ ends, before relaxing and in one cell of its face, in Cu₂Sn₂, Cu₂Sn₂ at 1.1 Å, Cu₂Sn₂ at 2.2 Å"], "other_endings": ["in the same DFT with Cu₆Sn₅ ending in Cu₂Sn₂, Cu₂Sn₂ at 1.2 Å, Cu₄Sn₂ at 2.3 Å, which ranks 0.03 J/m² behind: contact potential −0.47 eV and work of separation 1.74 J/m², with a bare work function of 4.56 eV for Cu₆Sn₅ and Cu–Ni nearest across (its joined cell's furthest atom, of Ni, moved 1.24 Å; less sure, for a rearranged joined cell, a rearranged bare slab and the start of a reaction or of mixing)", "in the same DFT with Cu₆Sn₅ ending in Cu₂Sn₂, Cu₄Sn₂ at 1.2 Å, Cu₂Sn₂ at 2.3 Å, which ranks 0.11 J/m² behind: contact potential −0.55 eV and work of separation 1.68 J/m², with a bare work function of 4.48 eV for Cu₆Sn₅ and Cu–Ni nearest across (its joined cell's furthest atom, of Cu, moved 1.52 Å; less sure, for a rearranged joined cell and a rearranged bare slab)", "another pair of endings ties with the first, in this ranking or in the potential's alone, so its values could have come first"], "bonding": "shortest distance across 2.31 Å (Cu–Ni, the film's atom first); contacts within 1.17 times their covalent radii and 0.7 Å of both atoms' shortest: Cu–Ni 14.6 per nm² at 2.31–2.78 Å, Cu–S 1.5 per nm² at 2.34 Å, Sn–Ni 17.6 per nm² at 2.50–3.03 Å", "structure": {"cell_A": [[4.021, 5.659, 0.0], [-8.043, 5.659, 0.0], [0.0, 0.0, 43.2]], "symbols": "Ni S S Ni Ni Ni S S Ni Ni Ni S S Ni Ni Ni S S Ni Ni Ni S S Ni Ni Ni S S Ni Ni Ni S S Ni Ni Ni S S Ni Ni Ni S S Ni Ni Ni S S Ni Ni Ni S S Ni Ni Ni S S Ni Ni Ni S S Ni Ni Ni S S Ni Ni Ni S S Ni Ni Sn Sn Cu Cu Cu Cu Cu Cu Sn Sn Cu Cu Sn Sn Cu Cu Sn Sn Sn Sn Cu Cu Sn Sn Cu Cu Cu Cu Cu Cu Sn Sn Cu Cu Sn Sn Cu Cu Sn Sn Sn Sn Cu Cu Sn Sn Cu Cu Cu Cu Cu Cu Sn Sn Cu Cu Sn Sn Cu Cu Sn Sn Sn Sn Cu Cu", "substrate_atoms": 75, "positions_from_the_learned_potential_A": [[-2.47, 7.81, 6.78], [-0.5, 8.52, 6.97], [-6.79, 5.73, 7.21], [-4.77, 4.9, 7.75], [-3.88, 7.08, 8.6], [-6.81, 4.93, 9.27], [-0.81, 5.65, 9.97], [-2.89, 8.48, 10.05], [-0.89, 7.76, 10.72], [-3.88, 9.93, 11.43], [-2.89, 7.77, 12.17], [-0.89, 8.49, 12.85], [-2.93, 5.66, 12.89], [-4.96, 4.94, 13.56], [-3.94, 7.1, 14.29], [-6.97, 4.95, 15.05], [-0.94, 5.66, 15.7], [-3.02, 8.51, 15.74], [-1.01, 7.77, 16.37], [-4.05, 9.94, 17.23], [-3.01, 7.76, 17.85], [-1.04, 8.55, 18.41], [-3.09, 5.72, 18.71], [-5.14, 5.01, 19.06], [-4.04, 7.31, 20.14], [-6.49, 7.81, 6.78], [-4.52, 8.52, 6.97], [1.25, 5.73, 7.21], [3.27, 4.9, 7.75], [0.14, 1.43, 8.6], [1.23, 4.93, 9.27], [-4.84, 5.65, 9.97], [1.13, 2.82, 10.05], [-4.92, 7.76, 10.72], [0.14, 4.27, 11.43], [1.13, 2.11, 12.17], [-4.92, 8.49, 12.85], [-6.95, 5.66, 12.89], [3.08, 4.94, 13.56], [0.08, 1.44, 14.29], [1.09, 4.94, 15.02], [-4.96, 5.65, 15.7], [1.01, 2.84, 15.75], [-5.06, 7.76, 16.41], [0.05, 4.27, 17.15], [0.94, 2.06, 17.96], [-5.03, 8.4, 18.5], [-7.28, 5.68, 18.84], [2.76, 4.63, 19.56], [-0.04, 0.69, 20.9], [-2.47, 2.15, 6.78], [-0.5, 2.86, 6.97], [-2.77, 5.73, 7.21], [-0.75, 4.9, 7.75], [0.14, 7.08, 8.6], [-2.79, 4.93, 9.27], [3.21, 5.65, 9.97], [-2.89, 2.82, 10.05], [-0.89, 2.1, 10.72], [-3.88, 4.27, 11.43], [-2.89, 2.11, 12.17], [-0.89, 2.83, 12.85], [1.09, 5.66, 12.89], [-0.94, 4.94, 13.56], [0.08, 7.1, 14.29], [-2.92, 4.94, 15.0], [3.08, 5.66, 15.72], [-2.98, 2.83, 15.72], [-1.01, 2.1, 16.42], [-3.94, 4.28, 17.1], [1.01, 7.74, 17.88], [-1.06, 2.89, 18.52], [0.92, 5.66, 18.71], [-1.14, 4.94, 19.22], [-0.28, 7.14, 19.93], [-7.44, 6.2, 36.42], [-2.38, 4.84, 36.42], [-1.08, 2.62, 36.1], [-4.9, 5.73, 36.11], [-0.52, 6.47, 35.1], [-4.34, 9.56, 35.1], [-3.02, 7.0, 35.08], [2.37, 6.07, 35.08], [-1.65, 9.08, 35.33], [0.85, 4.1, 35.34], [-3.86, 4.92, 33.96], [0.03, 1.9, 33.96], [-5.43, 7.3, 34.06], [-2.75, 2.58, 34.06], [0.76, 5.75, 33.04], [-3.25, 8.61, 33.04], [-1.86, 6.29, 32.78], [3.41, 5.23, 32.77], [-0.29, 3.55, 32.0], [-5.52, 4.66, 32.01], [-2.87, 4.06, 31.76], [-6.88, 6.92, 31.77], [-4.77, 8.32, 30.85], [0.51, 7.28, 30.85], [1.66, 4.92, 30.8], [-2.15, 8.03, 30.8], [-1.74, 3.28, 29.66], [-5.76, 6.11, 29.66], [-4.41, 3.77, 29.66], [0.93, 2.79, 29.66], [-2.95, 5.83, 29.65], [-0.53, 0.73, 29.66], [-1.12, 7.31, 28.52], [2.69, 4.19, 28.52], [-2.74, 9.56, 28.47], [0.03, 4.95, 28.47], [-0.62, 2.46, 27.54], [-4.61, 5.33, 27.53], [-3.2, 3.04, 27.32], [-6.02, 7.57, 27.32], [2.4, 5.89, 26.48], [-2.82, 7.02, 26.48], [-0.18, 6.46, 26.26], [-4.23, 9.25, 26.26], [-6.08, 4.99, 25.36], [-0.8, 3.99, 25.36], [0.31, 1.61, 25.31], [-3.46, 4.72, 25.3], [0.92, 5.68, 24.13], [-3.08, 8.48, 24.17], [-1.72, 6.13, 24.15], [-4.41, 10.77, 24.19], [-0.29, 8.23, 24.12], [2.1, 3.13, 24.16], [-2.35, 3.99, 23.08], [-6.69, 6.51, 23.19], [-4.02, 6.32, 22.93], [-1.27, 1.63, 23.0], [2.08, 4.96, 22.05], [-1.93, 7.61, 21.95], [-0.51, 5.38, 21.75], [-3.54, 9.59, 21.64], [1.49, 2.68, 21.01], [-4.08, 3.66, 21.12], [-1.45, 2.99, 20.81], [-5.7, 5.73, 21.17]], "relaxed_positions_A": [[-2.47, 7.81, 6.78], [-0.5, 8.52, 6.97], [-6.79, 5.73, 7.21], [-4.77, 4.9, 7.75], [-3.88, 7.08, 8.6], [-6.81, 4.93, 9.27], [-0.81, 5.65, 9.97], [-2.89, 8.48, 10.05], [-0.89, 7.76, 10.72], [-3.88, 9.93, 11.43], [-2.89, 7.77, 12.17], [-0.89, 8.49, 12.85], [-2.93, 5.66, 12.89], [-4.96, 4.94, 13.56], [-3.94, 7.1, 14.29], [-6.97, 4.95, 15.04], [-0.94, 5.67, 15.7], [-3.01, 8.51, 15.73], [-1.0, 7.77, 16.38], [-4.05, 9.95, 17.2], [-3.0, 7.77, 17.84], [-1.03, 8.54, 18.45], [-3.09, 5.73, 18.73], [-5.13, 5.04, 19.06], [-3.99, 7.4, 20.12], [-6.49, 7.81, 6.78], [-4.52, 8.52, 6.97], [1.25, 5.73, 7.21], [3.27, 4.9, 7.75], [0.14, 1.43, 8.6], [1.23, 4.93, 9.27], [-4.84, 5.65, 9.97], [1.13, 2.82, 10.05], [-4.92, 7.76, 10.72], [0.14, 4.27, 11.43], [1.13, 2.11, 12.17], [-4.92, 8.49, 12.85], [-6.95, 5.66, 12.89], [3.08, 4.94, 13.56], [0.08, 1.44, 14.29], [1.09, 4.94, 15.02], [-4.96, 5.65, 15.7], [1.02, 2.84, 15.74], [-5.05, 7.75, 16.4], [0.05, 4.29, 17.15], [0.94, 2.07, 17.97], [-5.04, 8.42, 18.48], [-7.27, 5.68, 18.81], [2.83, 4.65, 19.57], [-0.01, 0.75, 20.87], [-2.47, 2.15, 6.78], [-0.5, 2.86, 6.97], [-2.77, 5.73, 7.21], [-0.75, 4.9, 7.75], [0.14, 7.08, 8.6], [-2.79, 4.93, 9.27], [3.21, 5.65, 9.97], [-2.89, 2.82, 10.05], [-0.89, 2.1, 10.72], [-3.88, 4.27, 11.43], [-2.89, 2.11, 12.17], [-0.89, 2.83, 12.85], [1.09, 5.66, 12.89], [-0.94, 4.94, 13.56], [0.08, 7.1, 14.29], [-2.92, 4.94, 15.0], [3.08, 5.66, 15.71], [-2.97, 2.83, 15.72], [-1.0, 2.1, 16.42], [-3.95, 4.28, 17.1], [1.03, 7.75, 17.88], [-1.05, 2.93, 18.53], [0.96, 5.67, 18.71], [-1.1, 5.0, 19.23], [-0.16, 7.17, 19.98], [-7.35, 6.19, 36.47], [-2.3, 4.83, 36.47], [-1.0, 2.6, 36.15], [-4.82, 5.72, 36.16], [-0.44, 6.46, 35.15], [-4.26, 9.55, 35.15], [-2.94, 6.99, 35.13], [2.45, 6.06, 35.13], [-1.56, 9.07, 35.38], [0.93, 4.09, 35.39], [-3.78, 4.91, 34.0], [0.12, 1.89, 34.01], [-5.35, 7.29, 34.11], [-2.67, 2.57, 34.11], [0.84, 5.74, 33.09], [-3.16, 8.6, 33.09], [-1.78, 6.27, 32.83], [3.5, 5.22, 32.82], [-0.21, 3.54, 32.05], [-5.44, 4.65, 32.06], [-2.79, 4.05, 31.81], [-6.79, 6.91, 31.81], [-4.68, 8.31, 30.9], [0.59, 7.26, 30.9], [1.75, 4.91, 30.85], [-2.07, 8.02, 30.85], [-1.66, 3.27, 29.71], [-5.68, 6.1, 29.71], [-4.33, 3.76, 29.7], [1.02, 2.78, 29.71], [-2.87, 5.82, 29.7], [-0.45, 0.72, 29.71], [-1.04, 7.3, 28.57], [2.78, 4.18, 28.57], [-2.66, 9.55, 28.52], [0.12, 4.94, 28.52], [-0.53, 2.45, 27.59], [-4.53, 5.32, 27.58], [-3.11, 3.02, 27.37], [-5.94, 7.55, 27.36], [2.48, 5.88, 26.53], [-2.74, 7.01, 26.53], [-0.1, 6.45, 26.31], [-4.15, 9.24, 26.31], [-6.03, 5.0, 25.4], [-0.77, 3.99, 25.4], [0.38, 1.63, 25.35], [-3.42, 4.72, 25.36], [0.96, 5.68, 24.17], [-3.03, 8.5, 24.18], [-1.69, 6.16, 24.19], [-4.36, 10.78, 24.22], [-0.25, 8.23, 24.15], [2.17, 3.13, 24.16], [-2.32, 4.02, 23.14], [-6.67, 6.52, 23.2], [-3.98, 6.33, 22.95], [-1.26, 1.65, 23.01], [2.13, 4.99, 22.04], [-1.89, 7.62, 21.93], [-0.48, 5.38, 21.75], [-3.46, 9.64, 21.63], [1.5, 2.73, 21.01], [-4.04, 3.73, 21.14], [-1.44, 3.01, 20.83], [-5.64, 5.85, 21.16]], "largest_force_eV_per_A": 0.019}, "notes_on_the_results": {"warnings": ["The crystals have begun to react or mix, and the values include that. These atoms have lost at least half of their shortest bonds to their own crystal, and are bonded to the other: 1 Ni of Ni₃S₂ (from Ni to Cu).", "Alone, the slab of Ni₃S₂ has rearranged, moving an atom of Ni by 2.2 Å. Its bare levels are that slab's, and the work is measured against it."]}, "run_times": ["structure search with the learned potential PET-MAD and D3 (141 atoms): 896 s on 16 vCPUs (AMD EPYC).", "r²SCAN+rVV10 relaxation of a slab in our DFT code, 7 runs (66 to 141 atoms): 77 to 475 s each on 16 vCPUs (AMD EPYC).", "r²SCAN+rVV10 single point of a slab in our DFT code, 3 runs (141 atoms): 347 to 465 s each on 60 vCPUs (Intel Xeon).", "r²SCAN+rVV10 single point of a slab in our DFT code, 4 runs (66 to 75 atoms): 87 to 218 s each on 16 vCPUs (AMD EPYC, Intel Xeon)."]}